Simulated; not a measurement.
{"formula": "ZrCo", "space_group": "Pm-3m", "property": "plasma frequency and Fermi velocity", "method": {"name": "r²SCAN", "program": "The DFT code and BoltzTraP2 26.3.1", "known_error": "In our tests on 28 metals, its plasma frequencies missed the measured ones by 13% in the median and were mostly too high, most of all in the magnets Fe and FeSn, at 1.7 and 2.6 times the measured."}, "notes": ["BoltzTraP2 interpolated the bands from 231 irreducible k-points. The sums over the Fermi surface are at 300 K, without spin–orbit coupling. The plasma frequency is Drude's, unscreened. All electrons are taken to have one mean free path λ, which isn't calculated. Correlations that make electrons heavier are left out.", "These are the figures of the magnetic order that is given, and can change much with that order.", "The remaining notes are on the crystal's structure and ground state.", "r²SCAN can give a metal moments that are too large, or that the real one lacks, and can choose the wrong order."], "values": {"plasma_frequency_eV": 5.11, "rms_fermi_velocity_1e5_m_per_s": 5.64, "resistivity_times_mean_free_path_1e-16_ohm_m2": 10.9, "spin_polarisation_of_current_percent": 44}, "structure": {"cell": {"a": 3.209}, "sites": [["Zr", "1a", 0, 0, 0], ["Co", "1b", 0.5, 0.5, 0.5]], "relaxed_in": "r²SCAN", "starting_structure": "a measured one from the Crystallography Open Database"}, "ground_state": {"method": "r²SCAN", "program": "dft", "energy_above_hull_meV_per_atom": 0, "magnetic_order": "ferromagnetic"}, "notes_on_the_results": {"notes": ["The mean plasma frequency is 4.34 eV for the majority spin and 2.70 eV for the minority spin, which add in squares. In these sums the two spins have 0.40 and 0.12 states per eV and atom, with root-mean-square velocities of 5.43 and 6.32 × 10⁵ m/s. With one relaxation time, the current's spin polarisation is 44%, in favour of the majority spin."]}, "run_times": {"this_property": ["r²SCAN single point with band energies, 3 runs (2 atoms, 6,912 k-points, spin-polarised): from 7 s (bands at 91 k-points) to 9 s (bands at 320 k-points) on 4 vCPUs (AMD EPYC), summing to 24 s.", "BoltzTraP2, band interpolation and Boltzmann transport, 2 runs (2 atoms, 5 bands): 6 s (91 irreducible k-points) and 8 s (231 irreducible k-points) on 4 vCPUs (AMD EPYC).", "Together these used 2.5 vCPU-minutes."]}}